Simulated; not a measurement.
{"formula": "C9H13ClN2O2", "space_group": "P-1", "property": "relaxed structure and formation energy", "method": {"name": "r²SCAN+rVV10", "program": "dft", "known_error": "On molecular and organic crystals with hydrogen in our tests, none with a Hubbard U, it put 14 formation energies 0.1 eV per atom below their measured enthalpies, and made volumes 5% too small, on average. Its competing phases and elements may have used any of our builds. Put on one zero, their energies agreed within 0.13 meV per atom in nine of ten, but about one magnetic run in fifty ended in another state."}, "notes": ["The hull is built from a list of measured and predicted phases of these elements, in the same method. Most of those were relaxed by a learned potential and then loosely by DFT, which in a few left the potential's cell as it was.", "The formation energy leaves out zero-point energy, which matters with so much hydrogen, and in our tests those of compounds rich in N–H bonds lay 0.06 to 0.19 eV per atom below their measured enthalpies.", "The cohesive energy is relative to free atoms, and not to free molecules.", "An organic compound can lie far above the hull and still keep, since its bonds change only over high barriers.", "The groups are judged by their atoms' distances, and leave out bonds to metals.", "A label such as C1 counts that element's sites, in the structure's order.", "The formation energy is relative to graphite, H₂ molecules, O₂ molecules, N₂ molecules and Cl₂ molecules.", "Our list of phases has no other structure of this formula, so none was compared."], "caution": "Some of these results are doubtful; see the notes after them.", "values": {"formation_energy_eV_per_atom": -0.341, "energy_above_hull_meV_per_atom": 134, "cohesive_energy_eV_per_atom": 4.65, "band_gap_eV": 1.98, "gap_is_direct": false, "least_direct_gap_eV": 2.08, "density_g_per_cm3": 1.43, "volume_Å3_per_atom": 9.3, "magnetic_order": "none", "covalent_groups_of_non_metals_per_formula_unit": {"C9H9N2": 1, "H2O": 2}, "dimensions_of_bonding": 0, "is_polar": false, "nearest_neighbours_Å": {"H–O": 0.98, "H–N": 1.01, "C–H": 1.08, "C–N": 1.33, "C–C": 1.37, "H–Cl": 2.11}, "neighbours": {"C1, C2, C3, C6 and C8": "1 H at 1.08 to 1.09 Å and 2 C at 1.37 to 1.41 Å (C–C–C 119 to 122°)", "C4": "3 C (2 at 1.41 and 1 at 1.42 Å)", "C5 and C7": "1 N at 1.35 to 1.36 Å and 2 C at 1.40 to 1.43 Å", "C9": "1 H at 1.08 Å, 1 N at 1.33 Å and 1 C at 1.39 Å (N–C–C 120°)", "H1, H2, H4, H5, H9 and H12": "1 C at 1.08 to 1.09 Å", "H3, H7 and H13": "1 O at 0.98 Å, facing 1 Cl at 2.11 to 2.18 Å (O–H···Cl 162 to 178°)", "H6": "1 N at 1.02 Å, facing 1 Cl at 2.26 Å (N–H···Cl 175°)", "H8": "1 N at 1.01 Å, facing 1 O at 1.96 Å (N–H···O 164°)", "H10": "1 O at 1.00 Å, facing 1 O at 1.64 Å (O–H···O 173°)", "H11": "1 N at 1.05 Å, facing 1 O at 1.63 Å (N–H···O 173°)", "O1 and O2": "2 H at 0.98 to 1.00 Å (103 to 105° apart)", "N1": "2 H at 1.01 and 1.02 Å (118° apart) and 1 C at 1.35 Å", "N2": "1 H at 1.05 Å and 2 C at 1.33 and 1.36 Å (C–N–C 124°)", "Cl": "3 H (1 at 2.11, 1 at 2.15 and 1 at 2.18 Å)"}, "lowest_mixture_of_other_formulas": [{"formula": "C", "share_of_atoms": 0.315}, {"formula": "NH3·H2O", "space_group": "Pbca", "share_of_atoms": 0.259, "formation_energy_eV_per_atom": -0.675}, {"formula": "NH4Cl", "space_group": "P-43m", "share_of_atoms": 0.222, "formation_energy_eV_per_atom": -0.706, "structure_is_from": "the Materials Project"}, {"formula": "H2O", "space_group": "R-3", "share_of_atoms": 0.111, "formation_energy_eV_per_atom": -1.067, "structure_is_from": "the Materials Project"}, {"formula": "CH4", "space_group": "I-43m", "share_of_atoms": 0.093, "formation_energy_eV_per_atom": -0.258, "structure_is_from": "the Materials Project"}], "energy_above_that_mixture_meV_per_atom": 134}, "structure": {"cell": {"a": 6.57, "b": 8.468, "c": 9.714, "alpha": 104.99, "beta": 100.01, "gamma": 99.15}, "sites": [["C", "2i", 0.1243, 0.2777, 0.274], ["C", "2i", 0.1532, 0.2254, 0.3975], ["C", "2i", 0.1658, 0.4471, 0.2816], ["C", "2i", 0.2255, 0.3462, 0.5353], ["C", "2i", 0.2401, 0.5725, 0.4152], ["C", "2i", 0.254, 0.3031, 0.6672], ["C", "2i", 0.2704, 0.5189, 0.544], ["C", "2i", 0.3221, 0.4243, 0.8], ["C", "2i", 0.3672, 0.5916, 0.8027], ["H", "2i", 0.0663, 0.1866, 0.1673], ["H", "2i", 0.1204, 0.0936, 0.3905], ["H", "2i", 0.1445, 0.1204, 0.9343], ["H", "2i", 0.1382, 0.4837, 0.1819], ["H", "2i", 0.2214, 0.1718, 0.6617], ["H", "2i", 0.2432, 0.7653, 0.3263], ["H", "2i", 0.2488, -0.0008, 0.0045], ["H", "2i", 0.3191, 0.8294, 0.5163], ["H", "2i", 0.34, 0.3924, 0.9017], ["H", "2i", 0.3564, 0.0063, 0.8053], ["H", "2i", 0.38, 0.7618, 0.6906], ["H", "2i", 0.4246, 0.6949, 0.9023], ["H", "2i", 0.431, 0.9766, 0.2422], ["O", "2i", 0.2787, 0.0844, 0.9549], ["O", "2i", 0.4209, 0.9637, 0.7212], ["N", "2i", 0.283, 0.7361, 0.4211], ["N", "2i", 0.3418, 0.633, 0.679], ["Cl", "2i", 0.147, 0.8072, 0.1055]], "relaxed_in": "r²SCAN+rVV10", "before_relaxation": {"source": "a measured one from the Crystallography Open Database", "space_group": "P-1", "cell": {"a": 6.771, "b": 8.63, "c": 9.88, "alpha": 103.88, "beta": 102.8, "gamma": 100.14}, "sites": [["C", "2i", 0.1479, 0.2935, 0.283], ["C", "2i", 0.1722, 0.2414, 0.4048], ["C", "2i", 0.1825, 0.4594, 0.2911], ["C", "2i", 0.2326, 0.359, 0.5419], ["C", "2i", 0.2441, 0.5817, 0.4231], ["C", "2i", 0.2555, 0.3161, 0.6728], ["C", "2i", 0.2686, 0.5275, 0.55], ["C", "2i", 0.3104, 0.4329, 0.8031], ["C", "2i", 0.3479, 0.598, 0.8068], ["H", "2i", 0.1072, 0.2158, 0.1924], ["H", "2i", 0.1491, 0.1297, 0.397], ["H", "2i", 0.154, 0.108, 0.933], ["H", "2i", 0.1638, 0.4896, 0.2057], ["H", "2i", 0.2325, 0.2057, 0.6697], ["H", "2i", 0.256, 0.765, 0.351], ["H", "2i", 0.261, 0.017, 0.004], ["H", "2i", 0.304, 0.813, 0.501], ["H", "2i", 0.3228, 0.4031, 0.8884], ["H", "2i", 0.345, 0.008, 0.797], ["H", "2i", 0.358, 0.746, 0.698], ["H", "2i", 0.3863, 0.6794, 0.8952], ["H", "2i", 0.485, 0.989, 0.244], ["O", "2i", 0.2612, 0.0864, 0.9541], ["O", "2i", 0.3997, 0.9668, 0.7287], ["N", "2i", 0.2788, 0.7429, 0.4289], ["N", "2i", 0.3289, 0.6395, 0.6853], ["Cl", "2i", 0.159, 0.8103, 0.1085]]}}, "measured": ["Measured at 158 K: a = 6.771 Å, b = 8.630 Å, c = 9.880 Å, α = 103.88°, β = 102.80° and γ = 100.14° (Acta Crystallographica C, 1998; COD 2007525). The relaxed volume is 5.3% smaller. In the measured cell, the relaxed fractional coordinates put every atom but H within 0.18 Å of its measured place, and every H within 0.36 Å. A measured place of H is often rough, above all where it was found with X-rays, which hardly see H and put it too near the atom that it is bonded to."], "notes_on_the_results": {"notes": ["DFT reaches this structure both by itself and after a learned potential has taken the relaxation's first steps. No distortion of lower symmetry was looked for, except any that an order of spins or orbitals brings, so the crystal may be unstable against one.", "Its volume ends 5% smaller than in the measured structure from which it began. The calculation leaves out thermal and zero-point expansion.", "The strongest bonds, judged by their lengths, form separate C₉H₉N₂ and H₂O groups and single Cl atoms, and the shortest contact between those is H–O at 1.63 Å. Between atoms other than H it is O–O at 2.63 Å.", "No moments survive from a start with parallel spins.", "The band gap is indirect, from the zone-boundary point k = (0, 0.5, −0.5) to the zone-boundary point k = (0.5, −0.5, 0). The least direct gap lies at a point near k = (0.27, −0.36, 0.3). Here k is in the reciprocal axes of the conventional cell.", "In our tests on crystals of molecules, so narrow a gap in r²SCAN+rVV10 was typically 25 to 40% narrower than HSE06's, which may itself be too narrow."]}, "run_times": {"relaxation_and_ground_state": ["The learned potential PET-MAD, first guess at the structure, which DFT may not use (54 atoms): 43 s on 4 vCPUs (AMD EPYC).", "r²SCAN+rVV10 single point, 2 runs (54 atoms, 24 k-points, spin-polarised): 20 to 23 s each on 16 vCPUs (Intel Xeon).", "r²SCAN+rVV10 relaxation, 5 runs (54 atoms): from 14 s (24 k-points, 2 steps) to 32 s (24 k-points, 16 steps) on 16 vCPUs, summing to 1.9 min.", "r²SCAN+rVV10 single point with band energies, 2 runs (54 atoms, 24 k-points): 22 s (bands at 60 k-points) and 47 s (bands at 118 k-points) on 16 vCPUs (Intel Xeon).", "Together these used 62 vCPU-minutes."]}}